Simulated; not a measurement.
{"material": "amorphous Al₀.₆La₀.₄O₁.₅ on Ge", "family": "amorphous insulators on silicon, germanium and other cubic channels", "design": {"channel": "Ge", "host": "Al", "guest": "La", "share": 0.4, "nitrogen": 0}, "what": "one periodic stack of amorphous Al₀.₆La₀.₄O₁.₅ and Ge(001), with two interfaces", "formula": "Al31La21Ge88O94", "method": "A stack is periodic, with two abrupt interfaces on Ge(001), and has no native oxide, interlayer, hydrogen or fixed charge. The insulator has just enough extra anions to take the electrons of the faces' cut bonds. The insulator was melted and quenched between the faces by the learned potential PET-MAD, with every mass set to 25 u, under restraints that keep the channel whole, its back bonds free of anions, the anions apart and the film unpolarised. Then r²SCAN relaxed it for up to about eight steps at one k-point, with the channel's inner planes held, and lined up the two sides by the potentials at their atoms. The insulator's edges are medians over 6 cells of the glass alone, which PET-MAD quenched and r²SCAN relaxed. They are from PBE0 with 1/ε∞ of exact exchange, in one snapshot of PET-MAD's zero-point and 300 K vibrations. The channel's edges are HSE06's at r²SCAN's lattice, with the valence edge raised as spin–orbit coupling raises r²SCAN's. The code is our DFT code, but for the channel's lattice and spin–orbit shift and the glass's ε∞, which are VASP's.", "check_against_measurements": {"summary": "This method failed its check, against internal photoemission from one group on 12 channels and photoemission from seven groups on silicon. Between channels, a change in the insulator's conduction edge over the channel's valence edge was 0.68 eV off (root mean square), where 0.5 was allowed and predicting no change gives 0.70. A change of insulator was 0.69 eV off for electrons, against 0.64, and 0.87 for holes, against 0.92. Without silica, both were about twice as far off as predicting no change. Against internal photoemission, the conduction edges of insulators other than silica lay 0.5 eV too low on silicon, on average, and 0.5 eV too high on germanium. Barriers for holes were 0.7 eV too high on average, and Al₂O₃'s and HfO₂'s on silicon 0.9 to 2.3 eV too high. Nine of the alloy channels weren't compared, SiGe among them. The channel's gap, which the barrier for electrons subtracts, is unchecked, as are the density, the permittivity and the bonds.", "properties": {}}, "caveats": ["The potential feels no long-range field, and it sets where the ions near the interface end up, and so the interface's dipole. Melting eight pairs again in r²SCAN moved their mean barriers by up to 0.7 eV, and the standard errors leave that out.", "A stack has a gap if r²SCAN gives it over 0.3 eV at its one k-point. The others are averaged in, and the mean is unsound if they are the majority.", "By our own rule, a cell is partly crystallised if its cations' strongest Bragg peak is over half a perfect crystal's. Glassy ones have 0.15 to 0.4 of it, and some lie between.", "The hybrid's gaps of these glasses can miss those of real films by about 2 eV either way. Silica's is 9.9 eV against a measured 8.9 (Afanas'ev and Stesmans, 2000)."], "against_photoemission": "This very pair wasn't compared. In the check's Al₂O₃ on Ge, the insulator's conduction edge over the channel's valence edge is 0.58 eV above one group's measured value, and the barrier for holes is 0.48 eV above what follows from that group's gap of the insulator. This design may miss by another amount.", "this_stack": {"electron_barrier_ev": 2.91, "hole_barrier_ev": 2.799, "r2scan_gap_at_one_k_point_ev": 0.906}, "mean_of_all_stacks": {"electron_barrier_ev": 2.874, "hole_barrier_ev": 2.834, "percent_with_a_gap": 90.0}, "partly_crystallised": false, "strongest_bragg_peak_of_the_cations": 0.184, "mean_atom_of_the_channel_faces": {"bonds_to_insulator_anions": 2.062, "bonds_to_insulator_cations": 0.062, "bonds_along_the_face": 0.0, "share_with_under_four_bonds": 0.0}, "largest_force_left_ev_angstrom": 0.09, "quench_ps": 14.4, "structure_from_learned_potential": {"lattice_angstrom": [[11.361, 0.0, 0.0], [0.0, 11.361, 0.0], [0.0, 0.0, 32.127]], "sites_fractional": [["Ge", 0.9951, 0.975, 0.4406], ["Ge", 0.2794, 0.2725, 0.4405], ["Ge", 0.0224, 0.5383, 0.4427], ["Ge", 0.2364, 0.7501, 0.4352], ["Ge", 0.5325, 0.0354, 0.4524], ["Ge", 0.7496, 0.2387, 0.4448], ["Ge", 0.5083, 0.4846, 0.4445], ["Ge", 0.7858, 0.7717, 0.4406], ["Ge", 0.1285, 0.3849, 0.4013], ["Ge", 0.3905, 0.1259, 0.4001], ["Ge", 0.1254, 0.8796, 0.3912], ["Ge", 0.3854, 0.6234, 0.4013], ["Ge", 0.6349, 0.371, 0.3979], ["Ge", 0.8805, 0.121, 0.4007], ["Ge", 0.6317, 0.8855, 0.4041], ["Ge", 0.8816, 0.6305, 0.3948], ["Ge", 0.0032, 0.2525, 0.357], ["Ge", 0.2582, 0.0074, 0.3541], ["Ge", 0.0023, 0.7517, 0.3504], ["Ge", 0.2557, 0.5045, 0.3549], ["Ge", 0.5058, 0.2524, 0.3535], ["Ge", 0.7514, 0.0035, 0.3552], ["Ge", 0.5054, 0.7557, 0.3575], ["Ge", 0.753, 0.5013, 0.3542], ["Ge", 0.125, 0.125, 0.3094], ["Ge", 0.375, 0.375, 0.3094], ["Ge", 0.125, 0.625, 0.3094], ["Ge", 0.375, 0.875, 0.3094], ["Ge", 0.625, 0.125, 0.3094], ["Ge", 0.875, 0.375, 0.3094], ["Ge", 0.625, 0.625, 0.3094], ["Ge", 0.875, 0.875, 0.3094], ["Ge", 0.0, 0.0, 0.2652], ["Ge", 0.25, 0.25, 0.2652], ["Ge", 0.0, 0.5, 0.2652], ["Ge", 0.25, 0.75, 0.2652], ["Ge", 0.5, 0.0, 0.2652], ["Ge", 0.75, 0.25, 0.2652], ["Ge", 0.5, 0.5, 0.2652], ["Ge", 0.75, 0.75, 0.2652], ["Ge", 0.125, 0.375, 0.221], ["Ge", 0.375, 0.125, 0.221], ["Ge", 0.125, 0.875, 0.221], ["Ge", 0.375, 0.625, 0.221], ["Ge", 0.625, 0.375, 0.221], ["Ge", 0.875, 0.125, 0.221], ["Ge", 0.625, 0.875, 0.221], ["Ge", 0.875, 0.625, 0.221], ["Ge", 0.0, 0.25, 0.1768], ["Ge", 0.25, 0.0, 0.1768], ["Ge", 0.0, 0.75, 0.1768], ["Ge", 0.25, 0.5, 0.1768], ["Ge", 0.5, 0.25, 0.1768], ["Ge", 0.75, 0.0, 0.1768], ["Ge", 0.5, 0.75, 0.1768], ["Ge", 0.75, 0.5, 0.1768], ["Ge", 0.125, 0.125, 0.1326], ["Ge", 0.375, 0.375, 0.1326], ["Ge", 0.125, 0.625, 0.1326], ["Ge", 0.375, 0.875, 0.1326], ["Ge", 0.625, 0.125, 0.1326], ["Ge", 0.875, 0.375, 0.1326], ["Ge", 0.625, 0.625, 0.1326], ["Ge", 0.875, 0.875, 0.1326], ["Ge", 0.997, 0.0079, 0.0881], ["Ge", 0.2532, 0.2457, 0.0875], ["Ge", 0.999, 0.4962, 0.0884], ["Ge", 0.2566, 0.7463, 0.0883], ["Ge", 0.4976, 0.0024, 0.0902], ["Ge", 0.7471, 0.26, 0.0877], ["Ge", 0.4998, 0.5026, 0.085], ["Ge", 0.744, 0.7552, 0.0886], ["Ge", 0.1251, 0.3672, 0.0448], ["Ge", 0.3858, 0.1263, 0.0433], ["Ge", 0.132, 0.8813, 0.0496], ["Ge", 0.3842, 0.6336, 0.0386], ["Ge", 0.6255, 0.3802, 0.0388], ["Ge", 0.8788, 0.1459, 0.0443], ["Ge", 0.6125, 0.8786, 0.0454], ["Ge", 0.8662, 0.6241, 0.0475], ["Ge", 0.9873, 0.279, 0.9939], ["Ge", 0.2738, 0.9815, 0.0035], ["Ge", 0.0202, 0.7315, 0.013], ["Ge", 0.2391, 0.5037, 0.0034], ["Ge", 0.5262, 0.2277, 0.995], ["Ge", 0.7337, 0.0238, 0.011], ["Ge", 0.4917, 0.7799, 0.9899], ["Ge", 0.7231, 0.5431, 0.9977], ["O", 0.562, 0.5825, 0.8918], ["Al", 0.9097, 0.3885, 0.5199], ["O", 0.8927, 0.7399, 0.564], ["Al", 0.8904, 0.4715, 0.9272], ["O", 0.6479, 0.6561, 0.5598], ["O", 0.7557, 0.5441, 0.9421], ["Al", 0.0896, 0.8908, 0.8367], ["Al", 0.3671, 0.3356, 0.5166], ["O", 0.3192, 0.0994, 0.882], ["O", 0.3695, 0.4251, 0.6871], ["O", 0.8293, 0.3848, 0.8879], ["O", 0.0161, 0.0211, 0.8201], ["O", 0.5724, 0.0943, 0.7364], ["O", 0.3931, 0.3812, 0.463], ["O", 0.9892, 0.3841, 0.7312], ["O", 0.8153, 0.5221, 0.7118], ["O", 0.0098, 0.1953, 0.6603], ["O", 0.3285, 0.0352, 0.7396], ["O", 0.046, 0.5413, 0.6732], ["Al", 0.0155, 0.8008, 0.6753], ["O", 0.4681, 0.4787, 0.7606], ["O", 0.3188, 0.6817, 0.8858], ["O", 0.9832, 0.5048, 0.809], ["O", 0.6015, 0.4798, 0.4884], ["La", 0.9253, 0.2079, 0.8737], ["O", 0.7949, 0.026, 0.7611], ["O", 0.0274, 0.2131, 0.946], ["O", 0.2799, 0.8673, 0.6461], ["O", 0.1473, 0.276, 0.8638], ["O", 0.8151, 0.2893, 0.4911], ["La", 0.881, 0.6736, 0.8509], ["O", 0.3825, 0.02, 0.5825], ["Al", 0.9318, 0.444, 0.6852], ["Al", 0.7631, 0.4493, 0.6101], ["O", 0.2744, 0.6183, 0.6297], ["O", 0.4373, 0.2378, 0.7988], ["La", 0.0232, 0.6311, 0.7491], ["O", 0.7803, 0.2052, 0.6992], ["O", 0.6386, 0.1456, 0.4698], ["O", 0.4734, 0.2792, 0.5485], ["O", 0.4372, 0.5618, 0.578], ["O", 0.8832, 0.0227, 0.894], ["O", 0.6305, 0.3707, 0.6112], ["Al", 0.7194, 0.0739, 0.7154], ["O", 0.6898, 0.1771, 0.8794], ["O", 0.2681, 0.2286, 0.4939], ["La", 0.6922, 0.9734, 0.909], ["La", 0.0082, 0.9729, 0.9439], ["Al", 0.1427, 0.9084, 0.6202], ["O", 0.9103, 0.4055, 0.9766], ["Al", 0.7244, 0.0029, 0.6161], ["O", 0.1297, 0.9156, 0.5664], ["La", 0.2473, 0.1357, 0.8171], ["O", 0.3971, 0.4546, 0.8467], ["O", 0.2602, 0.691, 0.5389], ["Al", 0.5013, 0.9692, 0.5539], ["O", 0.2898, 0.8406, 0.4772], ["Al", 0.3506, 0.5302, 0.7265], ["O", 0.7988, 0.1371, 0.6111], ["Al", 0.2826, 0.5745, 0.5722], ["Al", 0.3773, 0.7547, 0.5119], ["O", 0.3768, 0.6769, 0.7084], ["O", 0.9942, 0.5595, 0.9019], ["Al", 0.1544, 0.211, 0.6455], ["O", 0.9049, 0.8586, 0.4627], ["O", 0.773, 0.6006, 0.6291], ["La", 0.1742, 0.4529, 0.8261], ["La", 0.1513, 0.6687, 0.924], ["O", 0.8105, 0.9498, 0.9721], ["Al", 0.1375, 0.3855, 0.5678], ["O", 0.7467, 0.7625, 0.896], ["O", 0.763, 0.6159, 0.7976], ["O", 0.3568, 0.8741, 0.9747], ["O", 0.8074, 0.4198, 0.5592], ["O", 0.0411, 0.7594, 0.8121], ["Al", 0.6211, 0.6262, 0.5058], ["O", 0.7395, 0.6965, 0.4837], ["La", 0.6233, 0.1248, 0.813], ["Al", 0.605, 0.8433, 0.6614], ["O", 0.0324, 0.3184, 0.5392], ["O", 0.5396, 0.8054, 0.9364], ["O", 0.2275, 0.5693, 0.7611], ["La", 0.6249, 0.3665, 0.894], ["La", 0.4027, 0.2467, 0.72], ["O", 0.202, 0.3115, 0.6095], ["Al", 0.6429, 0.6792, 0.9243], ["O", 0.2077, 0.065, 0.6364], ["O", 0.4649, 0.0095, 0.5013], ["La", 0.8135, 0.4116, 0.7805], ["O", 0.9594, 0.5125, 0.4913], ["Al", 0.5127, 0.6923, 0.5837], ["O", 0.6556, 0.7324, 0.6967], ["Al", 0.3548, 0.7318, 0.6568], ["La", 0.4269, 0.365, 0.6173], ["La", 0.5915, 0.6799, 0.7655], ["O", 0.203, 0.3141, 0.7768], ["O", 0.4153, 0.1725, 0.6534], ["O", 0.0759, 0.7493, 0.6283], ["O", 0.4688, 0.8157, 0.5521], ["La", 0.3775, 0.9008, 0.8839], ["O", 0.1022, 0.8597, 0.8906], ["La", 0.3004, 0.7822, 0.771], ["Al", 0.4783, 0.3883, 0.8053], ["O", 0.864, 0.374, 0.6432], ["Al", 0.4702, 0.9796, 0.7265], ["O", 0.0382, 0.1459, 0.7528], ["O", 0.2408, 0.4599, 0.951], ["O", 0.617, 0.6545, 0.9823], ["O", 0.0233, 0.943, 0.6566], ["Al", 0.4334, 0.6036, 0.8615], ["O", 0.4915, 0.8576, 0.7578], ["O", 0.5469, 0.9734, 0.8552], ["O", 0.2414, 0.9181, 0.8228], ["O", 0.6992, 0.9804, 0.6713], ["O", 0.134, 0.6259, 0.9986], ["O", 0.203, 0.0608, 0.9641], ["O", 0.2013, 0.2341, 0.6984], ["Al", 0.7663, 0.715, 0.5893], ["O", 0.6324, 0.1146, 0.9792], ["O", 0.4454, 0.6901, 0.816], ["O", 0.6293, 0.0304, 0.5731], ["O", 0.6274, 0.3662, 0.8196], ["O", 0.7079, 0.8404, 0.6151], ["La", 0.0496, 0.7469, 0.5305], ["O", 0.123, 0.656, 0.4588], ["O", 0.4844, 0.6747, 0.4867], ["O", 0.116, 0.8026, 0.7196], ["Al", 0.1191, 0.6031, 0.6316], ["Al", 0.7789, 0.6498, 0.6826], ["O", 0.472, 0.2807, 0.9475], ["O", 0.897, 0.736, 0.6975], ["Al", 0.1004, 0.281, 0.737], ["Al", 0.3674, 0.0244, 0.6375], ["O", 0.2761, 0.4302, 0.5448], ["La", 0.6731, 0.242, 0.5532], ["O", 0.0797, 0.0179, 0.4824], ["O", 0.1166, 0.5373, 0.582], ["Al", 0.861, 0.216, 0.653], ["La", 0.1367, 0.0183, 0.7086], ["O", 0.8511, 0.216, 0.8066], ["O", 0.9974, 0.7748, 0.9616], ["La", 0.2355, 0.0359, 0.525], ["Al", 0.9203, 0.0919, 0.7829], ["O", 0.4989, 0.743, 0.6344], ["La", 0.2532, 0.2415, 0.9268], ["O", 0.4767, 0.9413, 0.673]]}, "structure_after_r2scan": {"lattice_angstrom": [[11.361, 0.0, 0.0], [0.0, 11.361, 0.0], [0.0, 0.0, 32.127]], "sites_fractional": [["Ge", 0.99, 0.9753, 0.4388], ["Ge", 0.2738, 0.2684, 0.4388], ["Ge", 0.0151, 0.5337, 0.4413], ["Ge", 0.2277, 0.7455, 0.4349], ["Ge", 0.5254, 0.0307, 0.4505], ["Ge", 0.741, 0.2343, 0.4427], ["Ge", 0.5, 0.4792, 0.4414], ["Ge", 0.782, 0.7715, 0.4392], ["Ge", 0.1248, 0.3826, 0.4008], ["Ge", 0.3846, 0.1232, 0.3993], ["Ge", 0.1212, 0.877, 0.3908], ["Ge", 0.3807, 0.6235, 0.4017], ["Ge", 0.6304, 0.369, 0.3964], ["Ge", 0.8754, 0.12, 0.3995], ["Ge", 0.6282, 0.8841, 0.4034], ["Ge", 0.8772, 0.6293, 0.3942], ["Ge", 0.0006, 0.2506, 0.356], ["Ge", 0.2547, 0.0038, 0.3531], ["Ge", 0.9997, 0.7488, 0.3497], ["Ge", 0.2538, 0.5029, 0.3546], ["Ge", 0.5023, 0.249, 0.3526], ["Ge", 0.7485, 0.0012, 0.3541], ["Ge", 0.5029, 0.7537, 0.357], ["Ge", 0.7508, 0.4996, 0.3531], ["Ge", 0.125, 0.125, 0.3094], ["Ge", 0.375, 0.375, 0.3094], ["Ge", 0.125, 0.625, 0.3094], ["Ge", 0.375, 0.875, 0.3094], ["Ge", 0.625, 0.125, 0.3094], ["Ge", 0.875, 0.375, 0.3094], ["Ge", 0.625, 0.625, 0.3094], ["Ge", 0.875, 0.875, 0.3094], ["Ge", 0.0, 0.0, 0.2652], ["Ge", 0.25, 0.25, 0.2652], ["Ge", 0.0, 0.5, 0.2652], ["Ge", 0.25, 0.75, 0.2652], ["Ge", 0.5, 0.0, 0.2652], ["Ge", 0.75, 0.25, 0.2652], ["Ge", 0.5, 0.5, 0.2652], ["Ge", 0.75, 0.75, 0.2652], ["Ge", 0.125, 0.375, 0.221], ["Ge", 0.375, 0.125, 0.221], ["Ge", 0.125, 0.875, 0.221], ["Ge", 0.375, 0.625, 0.221], ["Ge", 0.625, 0.375, 0.221], ["Ge", 0.875, 0.125, 0.221], ["Ge", 0.625, 0.875, 0.221], ["Ge", 0.875, 0.625, 0.221], ["Ge", 0.0, 0.25, 0.1768], ["Ge", 0.25, 0.0, 0.1768], ["Ge", 0.0, 0.75, 0.1768], ["Ge", 0.25, 0.5, 0.1768], ["Ge", 0.5, 0.25, 0.1768], ["Ge", 0.75, 0.0, 0.1768], ["Ge", 0.5, 0.75, 0.1768], ["Ge", 0.75, 0.5, 0.1768], ["Ge", 0.125, 0.125, 0.1326], ["Ge", 0.375, 0.375, 0.1326], ["Ge", 0.125, 0.625, 0.1326], ["Ge", 0.375, 0.875, 0.1326], ["Ge", 0.625, 0.125, 0.1326], ["Ge", 0.875, 0.375, 0.1326], ["Ge", 0.625, 0.625, 0.1326], ["Ge", 0.875, 0.875, 0.1326], ["Ge", 0.9971, 0.0067, 0.0885], ["Ge", 0.252, 0.2456, 0.0879], ["Ge", 0.9983, 0.4945, 0.0882], ["Ge", 0.2553, 0.7454, 0.0882], ["Ge", 0.4982, 0.0006, 0.0903], ["Ge", 0.747, 0.2592, 0.0879], ["Ge", 0.4991, 0.5016, 0.0853], ["Ge", 0.745, 0.7524, 0.0887], ["Ge", 0.1224, 0.3636, 0.0443], ["Ge", 0.3808, 0.1219, 0.0439], ["Ge", 0.1272, 0.8778, 0.049], ["Ge", 0.3812, 0.6299, 0.0385], ["Ge", 0.6213, 0.3746, 0.0387], ["Ge", 0.8764, 0.1413, 0.0446], ["Ge", 0.6126, 0.8746, 0.0456], ["Ge", 0.8647, 0.6197, 0.0465], ["Ge", 0.9835, 0.2718, 0.9937], ["Ge", 0.2692, 0.9779, 0.0036], ["Ge", 0.0182, 0.7264, 0.0124], ["Ge", 0.236, 0.5004, 0.0031], ["Ge", 0.5206, 0.2198, 0.9951], ["Ge", 0.7314, 0.0197, 0.0111], ["Ge", 0.4886, 0.7756, 0.9913], ["Ge", 0.718, 0.5367, 0.9983], ["O", 0.5489, 0.5703, 0.8923], ["Al", 0.9002, 0.3817, 0.5182], ["O", 0.8836, 0.7258, 0.5632], ["Al", 0.8806, 0.4609, 0.9272], ["O", 0.6383, 0.6511, 0.557], ["O", 0.7467, 0.5333, 0.9426], ["Al", 0.0785, 0.8799, 0.8368], ["Al", 0.364, 0.3266, 0.5147], ["O", 0.3061, 0.0909, 0.88], ["O", 0.3547, 0.4125, 0.6858], ["O", 0.8176, 0.3735, 0.8887], ["O", 0.0064, 0.0115, 0.8204], ["O", 0.5628, 0.0814, 0.7356], ["O", 0.3865, 0.3758, 0.4608], ["O", 0.9775, 0.3694, 0.7293], ["O", 0.8076, 0.5123, 0.71], ["O", 0.0007, 0.1806, 0.6578], ["O", 0.3169, 0.0195, 0.7372], ["O", 0.0373, 0.5296, 0.6713], ["Al", 0.0067, 0.7868, 0.6711], ["O", 0.451, 0.4615, 0.7596], ["O", 0.31, 0.673, 0.8861], ["O", 0.9679, 0.4925, 0.8069], ["O", 0.5917, 0.4807, 0.4852], ["La", 0.9123, 0.1964, 0.8732], ["O", 0.7865, 0.0117, 0.7605], ["O", 0.0214, 0.203, 0.9462], ["O", 0.273, 0.8538, 0.6437], ["O", 0.1325, 0.2654, 0.8623], ["O", 0.8048, 0.2845, 0.489], ["La", 0.865, 0.6572, 0.8493], ["O", 0.3762, 0.0122, 0.5805], ["Al", 0.9234, 0.4325, 0.6837], ["Al", 0.7545, 0.4365, 0.609], ["O", 0.2685, 0.6036, 0.6274], ["O", 0.423, 0.2237, 0.7982], ["La", 0.0074, 0.6253, 0.7473], ["O", 0.7743, 0.1909, 0.6988], ["O", 0.63, 0.1414, 0.4671], ["O", 0.469, 0.2685, 0.5464], ["O", 0.4319, 0.5485, 0.5754], ["O", 0.876, 0.0091, 0.894], ["O", 0.6234, 0.3559, 0.6103], ["Al", 0.7105, 0.0608, 0.7149], ["O", 0.6804, 0.1638, 0.879], ["O", 0.2653, 0.2202, 0.4916], ["La", 0.6852, 0.9603, 0.9089], ["La", 0.0039, 0.9631, 0.9437], ["Al", 0.1377, 0.8956, 0.6175], ["O", 0.9061, 0.3977, 0.9765], ["Al", 0.7155, 0.9901, 0.6156], ["O", 0.125, 0.9016, 0.5634], ["La", 0.2299, 0.1231, 0.815], ["O", 0.3833, 0.4426, 0.8463], ["O", 0.2554, 0.6746, 0.5357], ["Al", 0.4941, 0.9579, 0.5523], ["O", 0.2769, 0.8345, 0.4776], ["Al", 0.3352, 0.5174, 0.7252], ["O", 0.7886, 0.1249, 0.6104], ["Al", 0.2775, 0.5605, 0.57], ["Al", 0.3697, 0.7477, 0.5105], ["O", 0.3661, 0.6627, 0.7069], ["O", 0.983, 0.5473, 0.9007], ["Al", 0.1447, 0.1977, 0.643], ["O", 0.8997, 0.8595, 0.4608], ["O", 0.7595, 0.5877, 0.6273], ["La", 0.1597, 0.4411, 0.8234], ["La", 0.1406, 0.6565, 0.9226], ["O", 0.806, 0.9437, 0.9723], ["Al", 0.1301, 0.3728, 0.5651], ["O", 0.7347, 0.7492, 0.8955], ["O", 0.7479, 0.5998, 0.7956], ["O", 0.3546, 0.8693, 0.9767], ["O", 0.7996, 0.4101, 0.5581], ["O", 0.0241, 0.7498, 0.8128], ["Al", 0.6134, 0.6266, 0.5028], ["O", 0.7354, 0.6942, 0.4818], ["La", 0.6082, 0.1124, 0.8128], ["Al", 0.5955, 0.8304, 0.6603], ["O", 0.0231, 0.3098, 0.5364], ["O", 0.5316, 0.7954, 0.9373], ["O", 0.2124, 0.5598, 0.7593], ["La", 0.6136, 0.3537, 0.8936], ["La", 0.388, 0.2353, 0.7197], ["O", 0.1933, 0.2968, 0.6066], ["Al", 0.6314, 0.667, 0.9245], ["O", 0.1994, 0.0522, 0.6336], ["O", 0.461, 0.9962, 0.4991], ["La", 0.8019, 0.397, 0.7781], ["O", 0.9514, 0.5056, 0.4895], ["Al", 0.5039, 0.6805, 0.5824], ["O", 0.6452, 0.7189, 0.6955], ["Al", 0.3463, 0.718, 0.6552], ["La", 0.4193, 0.3519, 0.6165], ["La", 0.5764, 0.6635, 0.763], ["O", 0.1918, 0.3018, 0.7741], ["O", 0.4053, 0.1611, 0.6526], ["O", 0.0719, 0.7345, 0.6249], ["O", 0.457, 0.8055, 0.552], ["La", 0.3635, 0.8925, 0.8842], ["O", 0.1008, 0.8528, 0.8907], ["La", 0.2905, 0.7722, 0.7695], ["Al", 0.4633, 0.3744, 0.8051], ["O", 0.8544, 0.3616, 0.6423], ["Al", 0.4605, 0.9674, 0.7244], ["O", 0.0298, 0.1311, 0.7519], ["O", 0.2343, 0.4538, 0.951], ["O", 0.6103, 0.6459, 0.983], ["O", 0.0154, 0.9284, 0.6522], ["Al", 0.4215, 0.5919, 0.861], ["O", 0.4811, 0.8445, 0.7553], ["O", 0.536, 0.9624, 0.8562], ["O", 0.2291, 0.9059, 0.8213], ["O", 0.6908, 0.9673, 0.6708], ["O", 0.135, 0.6251, 0.9982], ["O", 0.201, 0.0519, 0.9625], ["O", 0.1892, 0.2203, 0.6961], ["Al", 0.7559, 0.7037, 0.5879], ["O", 0.6274, 0.1081, 0.9799], ["O", 0.4314, 0.6755, 0.8147], ["O", 0.6229, 0.0169, 0.5716], ["O", 0.6126, 0.3514, 0.8191], ["O", 0.6984, 0.8284, 0.6141], ["La", 0.0443, 0.7285, 0.5318], ["O", 0.1137, 0.6517, 0.4574], ["O", 0.4808, 0.6819, 0.4826], ["O", 0.1037, 0.7904, 0.7168], ["Al", 0.1132, 0.588, 0.6298], ["Al", 0.768, 0.6379, 0.6804], ["O", 0.4646, 0.2686, 0.9473], ["O", 0.8861, 0.7259, 0.6931], ["Al", 0.0885, 0.2666, 0.7347], ["Al", 0.3598, 0.0135, 0.6356], ["O", 0.2693, 0.4176, 0.5427], ["La", 0.6677, 0.2281, 0.5528], ["O", 0.0746, 0.0261, 0.4792], ["O", 0.1098, 0.5244, 0.5797], ["Al", 0.8518, 0.2033, 0.6521], ["La", 0.1245, 0.0049, 0.7056], ["O", 0.8425, 0.2043, 0.8056], ["O", 0.9905, 0.7651, 0.961], ["La", 0.2287, 0.0271, 0.5235], ["Al", 0.9109, 0.0795, 0.7823], ["O", 0.4907, 0.728, 0.6334], ["La", 0.2433, 0.2334, 0.9243], ["O", 0.4687, 0.9301, 0.6707]]}, "definitions": "The barrier for holes is the channel's valence edge less the insulator's, and that for electrons is the insulator's conduction edge less the channel's. By our own rule, the glass's valence edge passes over one filled level for every 20 anions, which in oxides usually puts it 0.2 to 0.7 eV under the highest, and with nitrogen can put it further. Its conduction edge passes over up to as many empty levels that are spread over fewer than ten atoms.", "run_times": ["r²SCAN and HSE06 on the channel's crystal in our DFT code (8 atoms): 44 s on 16 vCPUs (Intel Xeon).", "melt, quench and vibrations of the glass with PET-MAD, 6 runs (105 atoms): 1,071 to 1,302 s each on 4 vCPUs (Intel Xeon).", "r²SCAN relaxation of the glass in our DFT code, 6 runs (105 atoms): 210 to 512 s each on 16 vCPUs (AMD EPYC, Intel Xeon).", "levels of the glass in our DFT code, once with HSE06 and twice with dielectric-dependent PBE0, 6 runs (105 atoms): 208 to 375 s each on 16 vCPUs (AMD EPYC).", "melt and quench of the insulator on the channel with PET-MAD, 10 runs (234 atoms): 540 to 1,169 s each on 16 vCPUs (AMD EPYC, Intel Xeon).", "r²SCAN relaxation of the stack in our DFT code, 10 runs (234 atoms): 263 to 617 s each on 16 vCPUs (AMD EPYC, Intel Xeon)."]}